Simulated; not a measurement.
{"property": "adsorption energy", "adsorbate": "tBuCOOH", "adsorbate_name": "pivalic acid", "adsorbate_formula": "C5H10O2", "surface": "amorphous SiO₂ with 4.1 OH per nm²", "series": ["Adsorption of the carboxylic acids, RCOOH, on amorphous SiO₂ with 4.1 OH per nm², changing the group R", "Adsorption of tBuCOOH on hydroxylated amorphous oxides, changing the oxide", "Adsorption of tBuCOOH on the metals, nitrides and oxides that meet in selective deposition, changing the surface", "Adsorption of tBuCOOH on amorphous SiO₂, changing how the surface is ended"], "definition": "The energy of the slab with one adsorbate, less those of the relaxed clean slab and the free adsorbate, so that a negative one means binding. It has no zero-point, thermal or spin–orbit term.", "method": "Plane-wave PAW DFT, with a dipole correction and Gaussian smearing of 0.01 eV, extrapolated to none. r²SCAN+rVV10 relaxed the slabs at a cutoff of 570 eV with the Γ point. rev-vdW-DF2, RPBE-D3, HSE06-D3 and ωB97M-V are self-consistent single points on those structures, at 510 eV (570 for ωB97M-V). D3 is the dftd3 library's, with zero damping for RPBE and Becke–Johnson damping for HSE06. The free adsorbate is in a box, at Γ, relaxed from a conformer that the learned potential OrbMol chose. The DFT code's cutoffs are the middle of a smooth edge, and its single points have its search for lower electronic states. The slab's runs have no spin, and that with the adsorbate was tested for a magnetic state.", "slab": "The slab was cut from a glass that the learned potential PET-MAD-S 1.6 quenched from the melt, and that r²SCAN+rVV10 relaxed to zero stress. Its lower part is held, and the cut bonds there are capped with H or OH. That potential chose which silanols to condense, and annealed the top, and r²SCAN+rVV10 then chose among several forms. Its cell has 60 O, 29 Si and 12 H, and one adsorbate on one side, which is 0.69 per nm².", "search": "The learned potential PET-MAD with D3 and another learned potential proposed poses from 240 starts and 48 further moves. DFT took a few steps in 10 trials, and went on to relax 4. The search was for the whole molecule, and didn't look for its reactions, whose products may lie much lower. Starts were put in contact, so a barrier may lie between the gas and a structure here.", "known_errors": "Against 14 measured energies of small molecules on hydroxylated silica, r²SCAN+rVV10 failed our check. It missed them by 0.51 eV on average (95% of their mean), mostly binding too strongly, and changes between like cases by 0.30 eV (326%). The other methods' errors in the energies were 83% in rev-vdW-DF2, 78% in RPBE-D3, 101% in HSE06-D3 and 93% in ωB97M-V. All but one of those cases set a powder against the best site of a small patch of glass, which has deep hollows and strained Si. They leave out additions across a Si–O bond, by a rule made after the first results. On quartz, the one crystal, r²SCAN+rVV10's error was 5%. In 76 adsorptions of molecules on silicon and, less often, its oxide and nitride, mostly weak ones, the mean differences from our values corrected to CCSD(T) were 8% (0.05 eV) for r²SCAN+rVV10, 10% for rev-vdW-DF2, 12% for ωB97M-V, 15% for RPBE-D3 and 17% for HSE06-D3. In 70 random cases, two searches that were at least as thorough as this one differed by over 0.05 eV in five (by up to 1.2 eV, or about 50%), and in a sixth only one of them found a minimum with the molecule whole. So a lower structure is missed in a few per cent or more. In 25 cases, 1.3 to 2 times the area moved the energy by 0.02 eV on average (1%), and 0.19 at most. In 27 cases on nine crystalline faces, a slab half as thick again moved it by 0.01 eV on average (1%) and 0.08 at most, but on rutile TiO₂(110) the thickness moved it by up to 0.3 eV (12%). ", "notes": ["This is one patch of 1.5 nm² of one glass, whose sites differ from each other and from other patches'. It has strained small rings, and hollows about 5 Å deep.", "The energies here count from a higher, metastable form."], "adsorption_energy_eV": {"r²SCAN+rVV10": -1.32, "rev-vdW-DF2": -1.24, "RPBE-D3": -1.18, "HSE06-D3": -1.36, "ωB97M-V": -1.3}, "agreement": "The 5 functionals agree on the sign. They span 0.18 eV, or 14% of r²SCAN+rVV10's value.", "log10_of_the_desorption_rate_per_s": {"about": "Only an estimate, which takes the binding energy for the barrier. Its prefactor of 1e16 per second is assumed, and could be off by two or three powers of ten. Each 0.1 eV of error in the energy is about another, and r²SCAN+rVV10 mostly binds too strongly, so the true rate is probably higher, and may lie outside the range. A reaction may come first.", "150 °C": {"r²SCAN+rVV10": 0, "range_over_the_functionals": [0, 2]}, "300 °C": {"r²SCAN+rVV10": 4, "range_over_the_functionals": [4, 6]}}, "in_r²SCAN+rVV10": {"geometry": {"about": "A bond here is a distance within 0.4 Å of the sum of two covalent radii, or 0.3 Å with H.", "binding": "No atom of it is within bonding distance of the surface. It donates 1 hydrogen bond and accepts 2 hydrogen bonds.", "hydrogen_bonds_ang": [{"surface O–H···O": 1.74}, {"adsorbate O–H···O": 1.83}, {"surface O–H···O": 1.83}], "height_of_its_lowest_C_over_the_outermost_O_ang": -1.3, "its_most_changed_bonds_free_and_adsorbed_ang": {"C–O": [[1.357, 1.325], [1.205, 1.232]], "O–H": [[0.968, 0.984]]}, "largest_move_in_the_slab_but_for_H_ang": {"O": 0.13}, "shortest_distance_to_its_periodic_images_ang": 7.74}, "parts_of_the_energy_eV": {"straining_the_slab": 0.18, "straining_the_adsorbate": 0.06, "joining_the_two_in_those_shapes": -1.56}, "rVV10's_term_within_the_whole_eV": -0.42, "bader_charges_e": {"net_on_the_adsorbate's_atoms": 0.04, "at_its_closest_bonds_before_and_after": {"adsorbate H (which had bonds to 1 O)": [0.59, 0.63], "surface O (which had bonds to 1 H and 1 Si)": [-1.44, -1.47], "surface H (which had bonds to 1 O)": [0.62, 0.67], "adsorbate O (which had bonds to 1 C)": [-1.23, -1.26]}}, "dipole_of_the_free_adsorbate_debye": 1.76, "shift_of_the_vacuum_level_on_adsorption_eV": 0.09, "other_relaxed_structures": [{"binding": "No atom of it is within bonding distance of the surface. It accepts 2 hydrogen bonds.", "energy_from_the_same_zero_eV": -1.2}], "structure": {"about": "In Å, from the slab's nearest atom, with z along the outward normal.", "cell_ang": [[12.048, 0.0, 0.0], [-0.184, 12.041, 0.0], [0.0, 0.0, 32.0]], "adsorbate": ["C 4.16 -1.35 -1.06", "C 3.29 -1.21 0.20", "C 2.98 0.26 0.47", "C 4.02 -1.83 1.40", "C 2.00 -1.98 0.01", "O 0.87 -1.50 0.11", "O 2.18 -3.27 -0.25", "H 3.69 -0.90 -1.93", "H 4.37 -2.40 -1.27", "H 5.11 -0.84 -0.88", "H 3.91 0.80 0.62", "H 2.46 0.72 -0.38", "H 2.36 0.38 1.36", "H 4.28 -2.87 1.20", "H 4.94 -1.28 1.57", "H 3.41 -1.78 2.31", "H 1.30 -3.70 -0.31"], "nearest_atoms_of_the_slab": ["H 0.00 0.00 0.00", "O -0.52 -3.80 -0.21", "H -0.34 -2.87 0.06", "O 1.89 -0.07 -3.31", "O 6.47 -3.93 -0.98", "O 2.18 2.54 -2.25", "O -0.71 0.67 -0.09", "O 7.50 -1.87 0.24", "H 7.80 -0.94 0.12", "O 7.35 -1.89 -2.42", "O 2.15 -2.72 -3.73", "Si -1.52 -3.95 -1.48", "Si 1.38 1.49 -3.21", "O 0.38 3.11 -0.51", "Si 7.61 -2.79 -1.06", "O 3.17 -5.06 -2.69", "Si 1.50 -1.33 -4.29", "Si -0.63 1.95 -1.08", "O -1.12 -2.80 -2.56", "O -0.12 1.50 -2.59", "Si 1.38 3.81 -1.58", "O 0.73 -4.90 -3.55", "O -1.29 -5.46 -2.06", "Si 6.36 -5.42 -1.56", "O 4.97 -6.00 -1.00", "Si 2.22 -4.36 -3.80", "O 8.61 0.44 -0.33", "O 2.67 -7.18 -1.07"]}}, "orbital_levels_from_the_vacuum_eV": {"about": "A thin slab's edges differ from a thick crystal's, and may be those of either face. An empty level within 1.2 eV of the vacuum is left out.", "r²SCAN+rVV10": {"clean_slab_over_the_whole_zone": {"highest_filled": -8.15, "lowest_empty": -1.94}, "free_adsorbate": {"highest_filled": -6.61}, "with_the_adsorbate_on_the_mesh": {"highest_filled": -7.83, "lowest_empty": -1.98, "shares_of_those_on_the_adsorbate": [0.85, 0.05]}}, "HSE06": {"clean_slab_over_the_whole_zone": {"highest_filled": -9.09, "lowest_empty": -1.75}, "free_adsorbate": {"highest_filled": -7.54}, "with_the_adsorbate_on_the_mesh": {"highest_filled": -8.68, "lowest_empty": -1.75, "shares_of_those_on_the_adsorbate": [0.86, 0.04]}}}, "runs_below": "They are those on the slab with its adsorbate, and any that ran out of memory. The references' had like inputs, and are left out with their warnings. The first steps were stopped after six on purpose, which the DFT code can call a failure.", "run_times": ["relaxations with a learned potential, and not DFT (118 atoms): 29 s on one shared H100.", "search for poses with the learned potential PET-MAD-S 1.6.0 and D3 (118 atoms): 1,411 s on 16 vCPUs (AMD EPYC).", "r²SCAN+rVV10 first steps from several poses in the DFT code, 3 runs (118 atoms): 175 to 393 s each on 8 vCPUs (AMD EPYC).", "r²SCAN+rVV10 relaxation, 4 runs (118 atoms): 39 to 181 s each on 8 vCPUs (AMD EPYC).", "r²SCAN+rVV10 single point, 2 runs (118 atoms): 113 to 170 s each on 8 vCPUs (AMD EPYC).", "rev-vdW-DF2 and RPBE single points (118 atoms): 44 s on 8 vCPUs (AMD EPYC).", "HSE06 single point (118 atoms): 14 s on one H100.", "ωB97M-V single point (118 atoms): 21 s on one H200."]}